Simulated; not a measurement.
{"formula": "ZrCoAl5", "space_group": "P4/mmm", "property": "electric field gradients and quadrupole couplings", "method": {"name": "r²SCAN", "program": "dft", "known_error": "In our tests on 74 crystals, 83 quadrupole couplings of various elements lay typically 10% from the measured ones, and within 25% four times in five, though small ones can be far off."}, "notes": ["The gradients are for atoms at rest. Vzz is the tensor's principal value of largest size. A coupling is the size of eQVzz/h, for the isotope's tabulated quadrupole moment Q (Stone, IAEA, INDC(NDS)-0833, 2021). A site's number counts its element's sites in the structure's order."], "caution": "Some of these results are doubtful; see the notes after them.", "structure": {"cell": {"a": 4.091, "c": 6.668}, "sites": [["Zr", "1a", 0, 0, 0], ["Co", "1b", 0, 0, 0.5], ["Al", "1c", 0.5, 0.5, 0], ["Al", "4i", 0, 0.5, 0.3066]], "relaxed_in": "r²SCAN", "starting_structure": "a calculated one from the Open Quantum Materials Database"}, "values": {"sites": {"Zr": {"Vzz_1e21_V_per_m2": -2.78, "asymmetry": 0.0, "isotope": "91Zr", "quadrupole_coupling_size_MHz": 11.8, "highest_NQR_line_MHz": 3.55}, "Co": {"Vzz_1e21_V_per_m2": 1.29, "asymmetry": 0.0, "isotope": "59Co", "quadrupole_coupling_size_MHz": 13.1, "highest_NQR_line_MHz": 2.81}, "Al1": {"Vzz_1e21_V_per_m2": 1.69, "asymmetry": 0.0, "Vzz_axis": "along c", "isotope": "27Al", "quadrupole_coupling_size_MHz": 5.99, "highest_NQR_line_MHz": 1.8}, "Al2": {"Vzz_1e21_V_per_m2": 4.14, "asymmetry": 0.48, "Vzz_axis": "at right angles to c", "isotope": "27Al", "quadrupole_coupling_size_MHz": 14.7, "highest_NQR_line_MHz": 4.22}}}, "ground_state": {"method": "r²SCAN", "program": "dft", "energy_above_hull_meV_per_atom": 0, "magnetic_order": "none"}, "notes_on_the_results": {"notes": ["By Löwdin's projections, Al1's p orbital along the axis of Vzz holds 0.71 electrons, and the two across it 0.78 each on average; Al2's p orbital along the axis of Vzz holds 0.59 electrons, and the two across it 0.80 each on average. These counts move charge from anions to cations, so they compare only between sites with like neighbours, and to about 0.03 electron. In our tests such counts followed large changes of a gradient, but not always those of about 10%.", "At Zr and Co, a coarser mesh of k-points may change the gradient by up to a quarter, or by 0.04 × 10²¹ V/m² where it is small."]}, "run_times": {"this_property": ["r²SCAN single point with electric field gradients (7 atoms, 3,468 k-points): 8 s on 16 vCPUs (AMD EPYC).", "r²SCAN single point with electric field gradients (7 atoms, 1,690 k-points): 12 s on 4 vCPUs (AMD EPYC).", "r²SCAN single point (7 atoms, 720 k-points): 9 s on 4 vCPUs (AMD EPYC).", "Together these used 3.5 vCPU-minutes."]}}